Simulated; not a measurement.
{"formula": "LiBa2PtO6", "space_group": "Fm-3m", "property": "magnetic ground state among collinear orders", "method": {"name": "r²SCAN", "program": "dft", "known_error": "On insulators without a U in our tests, it told rightly whether a magnet has a net moment or is an antiferromagnet in 124 of 135, missed measured ordered moments by 0.4 μB on average, and gave an order to 9 of 22 that really have none. Its competing phases and elements may have used any of our builds. Put on one zero, their energies agreed within 0.13 meV per atom in nine of ten, but about one magnetic run in fifty ended in another state."}, "notes": ["The moments are spins alone, and a site's is that within a sphere whose radius is about 0.4 of its atom's shortest bond.", "The values with spin–orbit coupling rest on a further run, with no atom moved and the spins started along c. All the others leave it out.", "The ground state's two gaps alone don't show whether spin–orbit coupling has inverted the bands.", "The magnetic orders were compared without spin–orbit coupling, which is strong on Pt, and can change which is lowest."], "caution": "Some of these results are doubtful; see the notes after them.", "values": {"magnetic_order": "antiferromagnetic", "kind_of_order_is_decided_in_this_method": true, "net_moment_μB_per_formula_unit": 0.0, "site_moments_μB": {"Pt": [0.79, -0.79], "O": [0.23, -0.23]}, "with_spin_orbit": {"sizes_of_spin_moments_μB": {"Pt": 0.72, "O": 0.22}}, "without_it_on_the_same_k_points": {"sizes_of_spin_moments_μB": {"Pt": 0.79, "O": 0.23}}, "list_of_orders": [{"order": "the ground state's order (spins opposed in 2/3 of the Pt–Pt pairs at 5.74 Å)", "energy_meV_per_magnetic_atom": -41}, {"order": "spins opposed in half of the Pt–Pt pairs at 5.74 Å", "energy_meV_per_magnetic_atom": -30}, {"order": "parallel spins", "energy_meV_per_magnetic_atom": 0}, {"order": "no moments", "energy_meV_per_magnetic_atom": 274}]}, "structure": {"cell": {"a": 8.112}, "sites": [["Li", "4a", 0, 0, 0], ["Ba", "8c", 0.25, 0.25, 0.25], ["Pt", "4b", 0.5, 0.5, 0.5], ["O", "24e", 0.2627, 0, 0]], "relaxed_in": "r²SCAN", "starting_structure": "a calculated one from the Alexandria database"}, "ground_state": {"method": "r²SCAN", "program": "dft", "energy_above_hull_meV_per_atom": 16}, "notes_on_the_results": {"notes": ["By their coarse meshes of k-points, the list's energies can be several meV off.", "Spins are opposed in 2/3 of the Pt–Pt pairs at 5.74 Å and in none at 8.11 Å. The spins form alternating (100) layers, 4.1 Å apart.", "This is the lowest state found from eight collinear starts. The list's distances and energies, per Pt, are from rougher runs with fewer k-points, on the structure relaxed from parallel spins. With the two compared states relaxed and with the full k-points, this state lies 39 meV per Pt below parallel spins.", "In its magnetic order, a distortion strains the crystal by up to 0.3%, which is averaged out in the structure that is given.", "Without a U, the gap in r²SCAN of a compound with moments on an open d shell can be several times too narrow."]}}